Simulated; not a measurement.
{"property": "hyperfine couplings of a paramagnetic defect, as ESR and ENDOR would see them", "host": "tetragonal SrTiO₃", "formula": "SrTiO3", "defect": "Mn on a site of Ti", "symbol": "Mn_Ti", "charge": -2, "spin_S": "5/2", "method": "Every coupling is calculated by DFT, and not measured, in the plane-wave PAW program VASP 6.6.1 (a patched build), with the tensors as in Szász, Hornos, Marsman and Gali (Phys. Rev. B 88, 075202). Each is under its method's name: the screened hybrid HSE06; DD-PBE0, an unscreened hybrid with a share of 1/ε∞ = 0.177 of exact exchange (with ε∞ from r²SCAN in our DFT code); the meta-GGA r²SCAN; or the GGA PBEsol. With less exact exchange a trapped carrier tends to spread further. The cell has 130 sites, on r²SCAN's lattice from our DFT code, with the Γ point alone, a cutoff of 400 eV and the PAW files Mn_pv, O, Sr_sv_GW and Ti_sv. The starting structure and the spin came from an earlier search over sites, shapes and spins, in r²SCAN and HSE06 in our DFT code. HSE06 relaxed it at that spin, aiming at forces under 0.05 eV/Å. Each method was then made self-consistent at that one structure and spin, from HSE06's orbitals. The contact term includes VASP's perturbative term for the core's polarisation at Mn, O and Ti, which VASP finds with a GGA's potential in every method. No zero-field splitting is given, since this method can't give one for spins on heavier atoms or on separate anions. The calculation is scalar-relativistic, with no spin–orbit coupling, and so has no g shift and no orbital term. It has no vibrations either. Nuclear spins, moments and abundances are from EasySpin's table, after Stone (IAEA INDC(NDS)-0658 and 0650).", "lab_check": "For transition-metal guests' own nuclei, the method missed its check against 28 measured couplings: HSE06's median error in a coupling's size was 39%, with 8 within 30%. DD-PBE0's was 39%, r²SCAN's 51% and PBEsol's 48%. Even the 16 d³ and d⁵ ions of V to Fe, which have little orbital moment, were all too small in size in HSE06, by 30 to 57%. The 5 d⁷ and d⁸ ions of Co, Ni and Cu, whose orbital term is left out, were all too large, by 15 to 216%. For nuclei other than transition-metal guests' own, the method passed its check against 73 measured couplings of 45 centres: HSE06's median error in a coupling's size was 7%, with 65 within 30%. DD-PBE0's was 7%, r²SCAN's 10% and PBEsol's 19%. HSE06's median error in 16 measured quadrupole couplings' sizes was 8%, and 58 of 71 centres had the point group of their source's model. Signs weren't checked, and many of the measured values were read from abstracts or from others' tables. Another 8 measured centres have no finished calculation.", "known_error": "In tests in HSE06 on a few centres, the largest coupling of the atom with the most spin changed by up to 7% in a cell twice as large (5 centres, in SiC, AlN, Si₃N₄ and HfO₂), by up to 3% with a higher cutoff and finer grids (9 centres), and by under 1% when relaxed further (10). In the first two of those tests, weaker couplings changed by up to 11% and 6%. All of those were at the Γ point. For five more centres in smaller cells of InGaZnO₄, In₂O₃ and ZnO, three of them at a mean-value point, the higher cutoff and finer grids changed none by over 4%. In narrower gaps the spin reaches further, and the errors are larger: for Se⁺ in Si, in PBEsol, 512 sites on a mesh changed the nearest Si's coupling by about 20%, and a weaker one by over a factor of two. Each PAW file was tested on a few small radicals or free ions, against all-electron X2C in PySCF in the same functional, with the coupling's operator by our own code. Each isotope below has VASP's error in a for the worst test with s-like spin, and for the worst with pure p or d spin, whose a comes from polarisation alone, where there was such a test. Those errors are percentages of the all-electron HSE06 value, and a positive one lies on the side away from zero. With p or d spin, much of r²SCAN's and PBEsol's difference from HSE06 in a is this error in the core's treatment, so b and the atoms' spins compare the functionals more fairly. The field gradients weren't tested in that way. Quadrupole couplings of B, Zn, Ga, Ge and In may be somewhat off. Searching 47 defects again, with three times the random moves, found a state that was over 0.1 eV lower at 5 of their 154 stable charges (3%), all in oxides.", "definitions": "Couplings are for H = S·A·I, with the state's whole spin S, and include the sign of the isotope's magnetic moment. The isotropic part a is the contact term. The axial part b is half of the dipolar principal value of largest size, so an axial tensor has a + 2b along its axis and a − b across it. At g = 2, 28.0 MHz splits a line by 1 mT. Vzz is the electric field gradient's principal value of largest size, and η is |Vxx − Vyy|/|Vzz|. In the methods other than HSE06, b and Vzz are from the principal values whose axes lie nearest to HSE06's. An atom's spin is the net spin, in electrons, of all the space that is nearer to it than to any other atom, so a vacancy's is shared among its neighbours. The parts by angular momentum are those within its PAW sphere, which misses much of a diffuse orbital and can take in some of a neighbour's. Places are in Å from the defect's middle. They and the axes are in the Cartesian frame of the primitive cell below. A small v is a vacancy.", "notes": ["Spin lies in the d shell of Mn. Except in high-spin d⁵ and octahedral d³, the missing orbital term can change its couplings by up to a factor of three, or even their sign.", "In the search for starts, HSE06's perfect cell of this host gained energy by distorting, so some of the distortion here may be the host's own."], "structure_in_HSE06": {"in_words": "One Mn lies on a 6-fold site of Ti, with 6 O at 2.08 to 2.09 Å.", "atoms_as_element_x_y_z_spin": ["Mn 0.00 0.00 0.00 4.50", "O -0.08 -0.08 2.08 0.04", "O 0.10 0.07 -2.08 0.04", "O -1.30 1.63 -0.03 0.04", "O 1.61 1.32 0.08 0.04", "O -1.61 -1.33 -0.09 0.04", "O 1.30 -1.63 0.02 0.04", "Sr 0.00 -2.74 1.97 0.00", "Sr 0.00 2.75 -1.96 0.00", "Sr -0.01 -2.76 -1.96 0.00", "Sr 0.00 2.76 1.96 0.00", "Sr 2.76 0.00 -1.97 0.00", "Sr -2.76 0.01 1.97 0.00", "Sr 2.77 0.00 1.97 0.00", "Sr -2.77 0.01 -1.97 0.00"]}, "spin_on_all_atoms_by_element": {"HSE06": {"Mn": 4.5, "O": 0.28, "Sr": 0.0, "Ti": 0.22}, "DD-PBE0": {"Mn": 4.45, "O": 0.29, "Sr": 0.0, "Ti": 0.26}, "r²SCAN": {"Mn": 4.38, "O": 0.29, "Sr": 0.0, "Ti": 0.34}, "PBEsol": {"Mn": 4.18, "O": 0.36, "Sr": 0.01, "Ti": 0.45}}, "isotopes": {"⁵⁵Mn": {"I": "5/2", "γ/2π_MHz/T": 10.529, "Q_barn": 0.33, "natural_abundance_percent": 100.0, "tests_on_radicals": {"with pure d spin": {"all_electron_a_in_HSE06_MHz": -291, "VASP's_error_percent": {"HSE06": -9, "r²SCAN": 13, "PBEsol": 0}}}}, "¹⁷O": {"I": "5/2", "γ/2π_MHz/T": -5.774, "Q_barn": -0.0256, "natural_abundance_percent": 0.038, "tests_on_radicals": {"with s-like spin": {"all_electron_a_in_HSE06_MHz": -275, "VASP's_error_percent": {"HSE06": 3, "r²SCAN": 15, "PBEsol": 6}}, "with pure p spin": {"all_electron_a_in_HSE06_MHz": -58.8, "VASP's_error_percent": {"HSE06": 5, "r²SCAN": 69, "PBEsol": 19}}, "VASP's_error_in_b_in_HSE06_percent": 2}}, "⁴⁷Ti": {"I": "5/2", "γ/2π_MHz/T": -2.404, "Q_barn": 0.302, "natural_abundance_percent": 7.44, "tests_on_radicals": {"with pure d spin": {"all_electron_a_in_HSE06_MHz": 54.8, "VASP's_error_percent": {"HSE06": 21, "r²SCAN": -7}}, "with s-like spin": {"all_electron_a_in_HSE06_MHz": -40.1, "VASP's_error_percent": {"HSE06": -18, "r²SCAN": 28, "PBEsol": -20}}, "VASP's_error_in_b_in_HSE06_percent": 6}}}, "about_the_shells": "No symmetry was imposed on the runs. The approximate point group has those of the crystal's operations that keep the nearby atoms within 0.07 Å (0.2 Å in a flexible network, if its bonds match), and the main spins and their couplings within 15%, in HSE06 or on a mesh if one was run. Spins and tensors are averaged over it, since the supercell and its k-point often have less symmetry than the defect. Where they split like nuclei by more than that, the group found is too low. A shell is the nuclei of one element that lie about as far from the defect's middle and whose principal values match within about 5% of the largest, by symmetry or by chance. Its values are their mean, and its place, neighbours and axis are those of one of them. Only the defect's own atoms, those with the most spin and the most strongly coupled are given, and none that lies nearly as close to the defect's image in the next cell. The values are for one frozen structure, whose spin can be gathered on fewer atoms than ESR finds. A real centre that hops or tunnels between like distortions shows their average, and one on another of the host's sites may differ.", "approximate_point_group": "Ci", "shells": [{"nucleus": "⁵⁵Mn", "count": 1, "role": "the defect's own and the one with the most spin in HSE06", "place_Å": "0.00 0.00 0.00", "neighbours": "6 O at 2.08 to 2.09 Å", "spin_on_each_atom": {"HSE06": 4.501, "DD-PBE0": 4.449, "r²SCAN": 4.375, "PBEsol": 4.177}, "spin_in_its_sphere_in_HSE06": {"s": 0.018, "p": 0.022, "d": 4.432}, "isotropic_a_MHz": {"HSE06": -157, "DD-PBE0": -150, "r²SCAN": -127, "PBEsol": -125}, "core's_part_of_a_in_HSE06_MHz": -232, "axial_b_MHz": {"HSE06": 0.29, "DD-PBE0": 0.36, "r²SCAN": 0.6, "PBEsol": 0.95}, "principal_values_in_HSE06_MHz": [-157, -157, -156], "quadrupole_coupling_eQVzz/h_MHz": {"HSE06": -4.35, "DD-PBE0": -4.63, "r²SCAN": -5.57, "PBEsol": -7.04}, "η_in_HSE06": 0.4}, {"nucleus": "¹⁷O", "count": 6, "place_Å": "-0.08 -0.08 2.08", "from_the_nearest_atom_with_the_most_spin_Å": 2.08, "neighbours": "1 Ti at 1.81 Å, 1 Mn at 2.08 Å and 4 Sr at 2.66 to 2.85 Å", "spin_on_each_atom": {"HSE06": 0.043, "DD-PBE0": 0.045, "r²SCAN": 0.045, "PBEsol": 0.055}, "spin_in_its_sphere_in_HSE06": {"s": 0.005, "p": 0.012}, "isotropic_a_MHz": {"HSE06": -9.73, "DD-PBE0": -9.94, "r²SCAN": -10.8, "PBEsol": -9.56}, "core's_part_of_a_in_HSE06_MHz": 0.33, "axial_b_MHz": {"HSE06": -0.98, "DD-PBE0": -1.0, "r²SCAN": -1.02, "PBEsol": -1.05}, "principal_values_in_HSE06_MHz": [-11.7, -8.8, -8.7], "axis_of_b_in_HSE06": "0.01 0.03 1.00", "quadrupole_coupling_eQVzz/h_MHz": {"HSE06": -0.29, "DD-PBE0": -0.32, "r²SCAN": -0.41, "PBEsol": -0.55}, "η_in_HSE06": 0.93}, {"nucleus": "⁴⁷Ti", "count": 4, "place_Å": "0.00 0.04 3.88", "from_the_nearest_atom_with_the_most_spin_Å": 3.88, "neighbours": "6 O at 1.81 to 2.03 Å", "spin_on_each_atom": {"HSE06": 0.032, "DD-PBE0": 0.036, "r²SCAN": 0.044, "PBEsol": 0.051}, "spin_in_its_sphere_in_HSE06": {"s": 0.001, "p": 0.001, "d": 0.033}, "isotropic_a_MHz": {"HSE06": -0.19, "DD-PBE0": -0.16, "r²SCAN": -0.25, "PBEsol": -0.08}, "core's_part_of_a_in_HSE06_MHz": 0.41, "axial_b_MHz": {"HSE06": -0.16, "DD-PBE0": -0.17, "r²SCAN": -0.19, "PBEsol": -0.21}, "principal_values_in_HSE06_MHz": [-0.51, -0.04, -0.02], "axis_of_b_in_HSE06": "0.06 0.07 1.00", "quadrupole_coupling_eQVzz/h_MHz": {"HSE06": -24.3, "DD-PBE0": -24.1, "r²SCAN": -23.5, "PBEsol": -23.1}, "η_in_HSE06": 0.24}], "agreement_between_methods": {"about": "Each is against HSE06. The overlap is 1 − Σ|s − s′|/Σ(|s| + |s′|) over all atoms, and is 1 where their spins are the same. The counts and the mean are over the shells above that have a principal value of 5 MHz or more in HSE06, and the mean is of the changes' sizes, in the principal value whose axis lies nearest to that of HSE06's largest.", "DD-PBE0": {"overlap_of_the_atoms'_spins": 0.99, "shells_with_the_same_sign_of_a": "2 of 2", "same_strongest_shell": true, "mean_change_in_the_largest_principal_value_percent": 3}, "r²SCAN": {"overlap_of_the_atoms'_spins": 0.97, "shells_with_the_same_sign_of_a": "2 of 2", "same_strongest_shell": true, "mean_change_in_the_largest_principal_value_percent": 14}, "PBEsol": {"overlap_of_the_atoms'_spins": 0.94, "shells_with_the_same_sign_of_a": "2 of 2", "same_strongest_shell": true, "mean_change_in_the_largest_principal_value_percent": 10}}, "host_crystal": {"space_group": "I4/mcm", "primitive_cell_Å": ["-5.5178 0.0000 0.0000", "0.0000 -5.5178 0.0000", "2.7589 2.7589 3.9129"], "supercell_matrix": [[-2, 1, 0], [-1, -1, 1], [2, 1, 3]], "nearest_image_Å": 12.3}, "run_times": ["a rough start in PBEsol or PBEsol+U, an HSE06 relaxation, and the couplings in HSE06 and then in the three other methods, in VASP (130 atoms): 6,381 s on 16 vCPUs (Intel Xeon)."]}